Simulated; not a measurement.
{"formula": "YPdAl", "space_group": "Pbcm", "property": "electric field gradients and quadrupole couplings", "method": {"name": "r²SCAN", "program": "our DFT code", "known_error": "In our tests on 74 crystals, 83 quadrupole couplings of various elements lay typically 10% from the measured ones, and within 25% four times in five, though small ones can be far off."}, "notes": ["The gradients are for atoms at rest. Vzz is the tensor's principal value of largest size. A coupling is the size of eQVzz/h, for the isotope's tabulated quadrupole moment Q (Stone, IAEA, INDC(NDS)-0833, 2021).", "The gradient at Pd is what is left of large parts that cancel. In our repeats of gradients over 0.3 × 10²¹ V/m² that passed our other checks, our DFT code's and VASP's sizes differed by over a quarter at 3 of 36 sites of Pd and 12 of 55 of Pt."], "caution": "Some of these results are doubtful; see the notes after them.", "structure": {"cell": {"a": 5.496, "b": 7.925, "c": 5.486}, "sites": [["Y", "4d", 0.1494, 0.102, 0.25], ["Pd", "4d", 0.3594, 0.4617, 0.25], ["Al", "4c", 0.6425, 0.25, 0]], "relaxed_in": "r²SCAN", "starting_structure": "a calculated one from the Alexandria database"}, "values": {"sites": {"Y": {"Vzz_1e21_V_per_m2": -2.99, "asymmetry": 0.2}, "Pd": {"Vzz_1e21_V_per_m2": -6.22, "asymmetry": 0.88, "isotope": "105Pd", "quadrupole_coupling_size_MHz": 99.2, "highest_NQR_line_MHz": 26.8}, "Al": {"Vzz_1e21_V_per_m2": -1.47, "asymmetry": 0.27, "Vzz_axis": "at 25° to its shortest bond (to Pd)", "isotope": "27Al", "quadrupole_coupling_size_MHz": 5.2, "highest_NQR_line_MHz": 1.54}}}, "ground_state": {"method": "r²SCAN", "program": "our DFT code", "energy_above_hull_meV_per_atom": 34, "magnetic_order": "none"}, "notes_on_the_results": {"notes": ["By Löwdin's projections, Al's p orbital along the axis of Vzz holds 0.89 electrons, and the two across it 0.79 each on average. These counts move charge from anions to cations, so they compare only between sites with like neighbours, and to about 0.03 electron. In our tests an imbalance of under 0.2 electron followed the gradient poorly.", "At Y and Pd, a coarser mesh of k-points may change the gradient by up to a quarter, or by 0.04 × 10²¹ V/m² where it is small.", "Where the asymmetry is near 1, Vzz's sign and axis say little.", "The remaining notes are on the crystal's structure and ground state.", "The crystal lies 34 meV per atom above another structure of this formula, one from the Materials Project in space group Pnma."]}, "run_times": {"this_property": ["Our DFT code, r²SCAN single point with electric field gradients, 2 runs (12 atoms): 7 s (768 k-points) and 14 s (392 k-points) on 16 vCPUs.", "Our DFT code, r²SCAN single point (12 atoms, 392 k-points): 20 s on 16 vCPUs (Intel Xeon).", "Together these used 11 vCPU-minutes."]}}